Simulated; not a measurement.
{"formula": "SrAu2S2", "space_group": "I4_1/amd", "property": "point defect", "of": {"defect": "Sr vacancy"}, "method": {"name": "r²SCAN+rVV10 supercell at one k-point, searched from several starting structures in PBEsol, corrected for its size, and set against HSE06's band edges", "program": "VASP 6.6.1, with our DFT code for the band edges and the permittivity, and pydefect 0.10.1 for the correction"}, "notes": ["Charges from +2 to −2 were calculated, in a supercell of 50 atoms whose images lie 11.6 Å apart. There, at one mean-value k-point, away from Γ, VASP relaxed 17 defect structures with PBEsol, and then, with r²SCAN+rVV10, the best at each charge that the defect held. A relaxation stops, often at its first step in the second functional, once it is predicted to gain under 4 meV more in the first or 8 meV in the second, and that gain is counted. One that runs out of steps may have up to 50 meV left. The size correction (after Kumagai and Oba) uses a static permittivity of 10.6 to 13.2 by axis.", "The remaining notes are on the crystal's structure and ground state.", "The gap in r²SCAN+rVV10 is typically 20 to 30% too narrow, by our tests.", "With spin–orbit coupling a gap in r²SCAN+rVV10 is usually too narrow, so it needn't be nearer the real one than the gap without."], "caution": "Some of these results are doubtful; see the notes after them.", "values": {"host_band_gap_eV": 2.43, "stable_charges": [0, -1, -2], "further_charges_may_be_stable": true, "transition_levels": [{"charges": "0/-1", "above_valence_band_eV": 0.05, "below_conduction_band_eV": 2.37, "kind": "shallow acceptor"}, {"charges": "-1/-2", "above_valence_band_eV": 0.21, "below_conduction_band_eV": 2.22, "kind": "shallow acceptor"}], "formation_energy_with_fermi_level_at_valence_band_top_eV": {"0": 2.75, "-1": 2.8, "-2": 3.01}, "formation_energy_with_fermi_level_in_mid_gap_eV": 0.58, "growth_for_these_energies": {"favours_the_defect": "most", "chemical_potentials_from_elements_at_0_K_eV": {"Sr": -4.8}, "in_equilibrium_with": ["the phases into which the crystal would decompose, in its place", "elemental Au", "solid AuS from our own calculations", "solid SrS from the Materials Project"]}}, "structure": {"origin_choice": 2, "cell": {"a": 6.139, "c": 12.59}, "sites": [["Sr", "4a", 0, 0.75, 0.125], ["Au", "8d", 0, 0, 0.5], ["S", "8e", 0, 0.25, 0.1123]], "relaxed_in": "r²SCAN+rVV10", "starting_structure": "a calculated one, made by putting other elements into a structure from the Materials Project or the Crystallography Open Database and relaxing it with the learned potential PET-OMat"}, "ground_state": {"method": "r²SCAN+rVV10", "program": "our DFT code", "energy_above_hull_meV_per_atom": 6, "magnetic_order": "none"}, "notes_on_the_results": {"notes": ["Aligned by the mean electrostatic potential, HSE06's valence-band top lies 0.41 eV below r²SCAN+rVV10's, and its conduction-band bottom 0.23 eV above r²SCAN+rVV10's, whose gap is 1.79 eV with the supercell's settings. These values leave out spin–orbit coupling, which narrows the ground state's gap by 0.19 eV. Unless it is said below, a deep level stays put while those edges move, so its depth changes by that edge's shift.", "The level (0/−1) is shallow: no deeper state of its hole was found by a search that began in PBEsol, and a hydrogen-like model with a calculated band mass of 0.59 free-electron masses binds it by roughly 0.053 eV. The level (−1/−2) is shallow: no deeper state of its hole was found by a search that began in PBEsol, and a hydrogen-like model with a calculated band mass of 0.59 free-electron masses binds it by roughly 0.21 eV.", "At a charge of −2, its 6 nearest S (at first 2.99 to 3.07 Å away) move about 0.1 Å outwards.", "These energies put the crystal 6 meV per atom above its competing phases of other formulas, which is within the functional's error, so it is taken as level with them, which narrows the chemical potentials' range or fixes them.", "At a charge of +2 at least one starting structure didn't settle, or rearranged the whole cell, and is left out. At a charge of 0 or above, the vacancy's holes can bond the anions around it in many ways. So further starting structures brought those anions together, or moved one towards the empty site. The most promising new structures, if any, were also relaxed in r²SCAN+rVV10, and count where it finds them clearly lower. A still lower one isn't ruled out.", "With the Fermi level at the valence-band top, Au on Sr's site and a distant vacancy of Au together cost 1.2 eV less, so there this vacancy may turn into such a pair.", "These numbers aren't settled, and are only for information. With the Fermi level at the valence-band top, the formation energy came out at 4.03 eV at a charge of +2.", "With the Fermi level at the valence-band top, the formation energy is 3.88 eV at a charge of +1. By these runs that charge is never stable, and in a larger cell the defect may not keep it.", "With the Fermi level less than 0.92 eV below the conduction-band bottom its energy is below zero, so it would form until it had pushed the Fermi level back.", "HSE06 often makes so wide a gap too narrow, by a few tenths of an eV or, in the widest, by over 2 eV, so levels may lie further from one edge or both than is given, and one just inside the true gap may be missed. The edges' error also passes into the formation energies of charged states, and of those with a shallow or localised carrier."], "on_the_method": {"known_error": "This sort of defect wasn't checked systematically, but donors' levels deeper than 0.1 eV were 0.4 eV from measured ones on average, and anion vacancies' 0.6 eV; formation energies were 0.5 eV off for Schottky and Frenkel pairs, nearly all in halides, and a like calculation of neutral oxygen vacancies was 0.8 eV off."}}, "run_times": {"this_property": ["Our DFT code, r²SCAN single point, 2 runs (10 atoms): 11 s (36 k-points) and 11 s (144 k-points) on 4 vCPUs (AMD EPYC).", "Our DFT code, r²SCAN single point with band energies, 2 runs (10 atoms, 36 k-points): 9 s (bands at 19 k-points) and 16 s (bands at 49 k-points) on 4 vCPUs (AMD EPYC).", "Our DFT code, HSE06 single point with band energies (10 atoms, 75 k-points, bands at 2 k-points): 58 s on 16 vCPUs (AMD EPYC).", "Our DFT code, r²SCAN single point with band energies (10 atoms, 75 k-points, bands at 4 k-points): 7 s on 4 vCPUs (AMD EPYC).", "Our DFT code, r²SCAN DFPT Γ-point phonons, permittivity and Born charges with their ground state (10 atoms, 75 k-points, further k-points of its own for the field's response): 44 s on 16 vCPUs (AMD EPYC).", "pydefect, finite-size charge corrections, 14 runs: 2 s each on 4 vCPUs, summing to 28 s.", "Its runs, timed or not, include those on the perfect crystal, and any on an element, but not those behind its hull of competing phases."]}}